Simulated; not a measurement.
{"material": "amorphous Si₅₉Al₃₀Zr₁₁ oxynitride with 34% N", "nominal_atomic_percent": {"Al": 11.62, "N": 20.83, "O": 40.43, "Si": 22.86, "Zr": 4.26}, "how_its_cells_were_made": "The learned potential PET-MAD-S 1.6 cooled 6 melts of about 98 atoms (starting temperature 3600 to 4100 K) at 79 to 89 K/ps, with its pressure corrected to DFT's, to 45% of their starting temperature, and then to 300 K in a few ps. VASP, in r²SCAN+rVV10 without spin, then relaxed each glass's atoms and volume at 0 K. Springs kept the hot anions from pairing. So fast a quench leaves more disorder than a real glass has, and the composition may really crystallise or unmix.", "cell": "Number 2 of 6. One cell's values scatter about the glass's.", "atoms_in_the_cell": {"Al": 11, "N": 21, "O": 39, "Si": 23, "Zr": 4}, "structure": {"method": "A learned potential's quench, last relaxed in r²SCAN+rVV10 by our DFT code.", "cubic_cell_side_angstrom": 10.457, "positions_angstrom": {"Al": [[10.16, 7.2, 1.57], [9.03, 2.05, 8.73], [7.25, 6.56, 7.48], [6.74, 5.31, 4.66], [5.57, 8.47, 3.84], [4.4, 1.15, 0.54], [1.03, 5.49, 9.9], [8.95, 4.53, 2.37], [3.77, 3.77, 0.21], [1.37, 3.26, 5.85], [0.32, 8.41, 4.09]], "N": [[7.69, 6.31, 9.25], [5.58, 7.64, 2.23], [0.15, 4.52, 5.2], [7.96, 1.31, 2.48], [7.64, 4.36, 1.14], [3.38, 0.53, 5.66], [1.84, 9.49, 10.42], [5.51, 2.61, 0.7], [5.76, 3.99, 5.61], [4.02, 0.78, 9.21], [1.66, 7.0, 8.98], [0.4, 0.94, 1.66], [2.62, 9.35, 7.75], [9.05, 0.51, 7.6], [7.86, 8.29, 6.88], [0.37, 8.72, 2.31], [3.77, 7.55, 0.56], [8.4, 2.73, 6.23], [2.1, 4.01, 9.86], [8.1, 4.26, 3.95], [0.61, 1.6, 5.72]], "O": [[5.27, 9.88, 7.22], [8.98, 1.72, 10.42], [0.01, 8.61, 7.45], [2.01, 7.16, 6.42], [1.51, 1.32, 8.93], [9.83, 5.08, 10.29], [1.21, 9.47, 5.06], [10.39, 3.14, 8.27], [2.51, 2.96, 4.54], [8.04, 5.45, 6.22], [1.79, 4.58, 2.93], [6.63, 1.44, 4.72], [10.03, 5.86, 2.76], [3.05, 2.23, 1.14], [9.03, 0.33, 4.86], [5.53, 2.0, 7.03], [8.74, 8.91, 9.37], [8.56, 7.45, 1.04], [4.61, 2.27, 3.38], [4.77, 10.08, 1.15], [6.6, 7.14, 4.77], [4.99, 3.81, 9.11], [10.02, 3.13, 2.12], [6.56, 1.33, 9.09], [4.01, 8.24, 5.39], [7.69, 3.57, 9.12], [3.97, 5.02, 1.5], [4.86, 10.06, 3.68], [9.26, 7.77, 4.55], [7.19, 9.36, 4.17], [2.39, 3.4, 7.3], [3.39, 5.39, 5.53], [5.53, 6.11, 7.37], [5.71, 4.86, 3.24], [1.38, 6.88, 4.19], [6.35, 8.5, 10.21], [1.26, 6.69, 0.86], [2.38, 0.74, 3.46], [3.62, 6.56, 3.49]], "Si": [[9.44, 1.27, 6.14], [5.32, 0.78, 8.14], [6.64, 2.56, 5.93], [4.26, 6.6, 1.93], [1.74, 0.51, 5.1], [2.22, 7.74, 10.39], [9.33, 1.68, 1.51], [7.72, 0.5, 3.93], [0.9, 9.88, 1.32], [1.51, 2.95, 8.67], [7.88, 8.16, 5.2], [8.91, 4.24, 5.45], [9.0, 9.25, 7.8], [2.91, 6.94, 5.09], [3.82, 9.56, 6.5], [8.22, 4.93, 10.09], [4.01, 0.87, 4.05], [7.82, 7.78, 10.11], [1.5, 8.02, 7.65], [6.27, 2.86, 9.67], [5.17, 8.58, 0.86], [2.49, 0.03, 9.04], [0.72, 5.4, 3.86]], "Zr": [[4.52, 4.51, 7.15], [1.58, 2.47, 2.48], [3.85, 4.33, 3.8], [6.56, 3.09, 2.44]]}}, "density": {"method": "The volume that VASP's r²SCAN+rVV10 gave after the learned potential's quench.", "known_error": "It was 4% from the measured density (root mean square) in 45 oxide glasses and dense films.", "g_per_cm3": 3.23}, "thermal_conductivity": {"method": "Calculated by the harmonic theory of Allen and Feldman, in r²SCAN+rVV10 without spin, by our plane-wave PAW DFT code. That relaxed the cell's atoms again at its volume, to 0.003 eV/Å, and found its force constants by perturbation theory, at 500 eV and Γ. They were interpolated to 4×4×4 wavevectors, with the long-ranged forces of the Born charges. A mode's diffusivity sums its couplings to the others by the heat flux, and we gave that sum's delta function a Gaussian's standard deviation of 1.6 meV, which is four spacings of the lower half of the modes. The modes have Bose–Einstein statistics, and the structure is frozen at every temperature. Anharmonicity, the long free paths of sound waves, any electrons' heat and a film's interfaces are left out.", "known_error": "It usually reads low, and it failed its check on films. For about 55 bulk oxide glasses at room temperature, it gave a median 0.8 of the measured value, and 0.65 to 1.1 for eight in ten. About a quarter of those were measured as diffusivities, which we multiplied by our own heat capacities. For 19 oxide and nitride films the median was 0.8 too, but that range was 0.5 to 1.6, and it predicted the changes between one laboratory's films no better than assuming none. In–Zn and In–Ga–Zn oxides read 0.45 to 0.75, and no oxide of Hf or Zr could be checked. Other temperatures are nearly unchecked, and the cold values can be much lower still, as Si₃N₄'s was at 100 K.", "at_300_k_w_per_m_k": 1.17, "along_x_y_and_z_at_300_k_w_per_m_k": [1.13, 1.26, 1.13], "by_temperature_w_per_m_k": {"100 K": 0.481, "150 K": 0.737, "200 K": 0.927, "250 K": 1.07, "300 K": 1.17, "400 K": 1.31, "500 K": 1.4, "600 K": 1.45}}, "dielectric_response": {"method": "Perturbation theory in r²SCAN+rVV10 by our DFT code, on a shifted 2×2×2 mesh, with the ions' part from the harmonic modes at Γ. One soft mode can dominate that part in a cell.", "known_error": "These weren't themselves checked against measurements. In 356 oxide cells both constants were a median 2% above those of a method in VASP, whose static constant erred by about 25% against measured oxides. That one was 1.6 to 1.8 times too high for five of nine films with much La or Zr, and only 0.4 to 0.6 of the four highest measured constants, those of Nb₂O₅, SrTa₂O₆, LaLuO₃ and a bismuth borate.", "electronic_dielectric_constant": 3.36, "static_dielectric_constant": 8.71, "mean_born_charges_e": {"Al": 2.88, "N": -2.27, "O": -1.98, "Si": 3.28, "Zr": 4.45}}, "run_times": ["r²SCAN+rVV10 relaxation, perturbation theory with a field and Allen–Feldman sums in our DFT code (98 atoms): 436 s on 16 vCPUs (AMD EPYC)."]}